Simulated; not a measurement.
{"material": "amorphous Nb₅₅Ga₄₅ oxide", "family": "optical oxide films and glasses", "design": {"base": "Nb", "second": "Ga", "second_percent": 45, "third": null, "third_percent": 0, "fourth": null, "fourth_percent": 0}, "nominal_atomic_percent": {"Ga": 14.75, "Nb": 18.03, "O": 67.21}, "method": "One cell of this glass, which learned potentials quenched from the melt and DFT then relaxed. One cell's values scatter about the glass's. Springs kept the hot anions from pairing. So fast a quench leaves more disorder than a real glass has, and the composition may really crystallise or unmix. VASP then calculated the cells in r²SCAN+rVV10 at one k-point, without spin. A cell counts as relaxed if no force is over 0.15 eV/Å. A learned potential proposes how the ions follow a strain or a field, and directions in which it slides are pinned. That can leave one cell's modulus a fifth too high. The moduli are Voigt's averages, an upper bound. Neighbours are counted within 1.32 times the cation's usual distance to its three nearest anions, and their means are over the cations. The mean bond length averages each kind of bond's median. The formation energy is from the elements' crystals and molecules, whose runs had their own cutoff and k-meshes, with no correction. The electrons' responses are plain r²SCAN's. The spectrum is of independent electrons on a finer mesh, with the empty bands raised by HSE06's shift. Tauc's line is fitted where α is 30,000 to 200,000 per cm, and no gap is given where it ends well below the cells' lowest transitions. The index is at 633 nm, from ε∞ in a finite field, with that spectrum's dispersion.", "check_against_measurements": {"summary": "Against measurements on dense films and bulk glasses of oxides and oxynitrides, this method's mean error, and its root-mean-square error in a change, were: density 1% low and 5% (45 cases); Young's modulus 18% low and 21% (29 cases); index 1% high and 3% (34 cases); dielectric constant κ 3% low and 37% (76 cases); Tauc gap 13% low and 23% (31 cases, and 1 with no value). Over amorphous materials of all sorts, they were 1% high and 2% for 50 bond lengths, and 1% high and 13% for 53 coordination numbers. No formation energy or thermal conductivity was compared.", "properties": {"density": {"bar": "met", "least_change_taken_as_resolved": "12%"}, "Young's modulus": {"bar": "missed, with an error in a change of 21% (23% among films), against a bar of 11% and 64% for predicting no change", "least_change_taken_as_resolved": "26%"}, "refractive index": {"bar": "missed, with an error in a change of 4.1% among films, against a bar of 3.5% and 19% for predicting no change", "least_change_taken_as_resolved": "7%"}, "dielectric constant κ": {"bar": "missed, with an error in a change of 37% (45% among films), against a bar of 15% and 90% for predicting no change", "least_change_taken_as_resolved": "57%"}, "Tauc gap": {"bar": "missed, with an error in a change of 23%, against a bar of 9% and 39% for predicting no change", "least_change_taken_as_resolved": "26%"}, "mean bond length": {"bar": "missed, with an error in a change of 2.7% among films, against a bar of 2% and 22% for predicting no change", "least_change_taken_as_resolved": "4%"}, "mean coordination number": {"bar": "missed, with an error in a change of 13% (15% among films), against a bar of 10% and 69% for predicting no change", "least_change_taken_as_resolved": "17%"}}}, "atoms_in_the_cell": {"Ga": 14, "Nb": 18, "O": 66}, "density_g_per_cm3": 4.086, "youngs_modulus_gpa": 56.083, "mean_coordination": 4.938, "mean_bond_length_angstrom": 1.914, "formation_energy_ev_per_atom": -2.51, "bulk_modulus_gpa": 43.065, "shear_modulus_gpa": 21.857, "failures": [], "structure_from_the_learned_potential": {"cubic_cell_side_angstrom": 11.528, "positions_angstrom": {"Ga": [[4.91, 6.682, 7.531], [1.566, 10.534, 2.83], [5.031, 10.034, 11.02], [7.463, 7.984, 0.598], [3.276, 3.166, 2.318], [6.6, 4.173, 6.277], [6.118, 3.747, 3.279], [6.097, 0.667, 4.283], [0.449, 5.959, 10.99], [10.369, 8.947, 11.109], [6.026, 1.243, 1.336], [10.782, 1.614, 7.657], [2.084, 0.608, 8.343], [3.87, 1.514, 11.079]], "Nb": [[7.856, 4.465, 0.606], [4.815, 9.199, 2.896], [3.347, 6.433, 1.63], [11.428, 3.179, 1.321], [7.621, 0.822, 7.646], [3.66, 2.581, 5.776], [8.001, 10.254, 2.222], [0.445, 2.074, 4.257], [3.764, 5.026, 10.419], [0.692, 0.211, 11.045], [7.527, 8.793, 9.002], [8.662, 1.482, 11.225], [8.236, 6.696, 6.806], [0.432, 7.219, 2.207], [6.206, 9.686, 6.333], [3.496, 9.296, 7.934], [9.325, 4.71, 8.868], [9.342, 5.127, 3.907]], "O": [[7.09, 2.534, 0.395], [7.986, 4.338, 10.146], [1.061, 0.379, 3.929], [3.028, 1.77, 7.362], [7.539, 6.999, 8.864], [5.801, 8.996, 4.71], [7.986, 1.313, 9.503], [4.482, 10.386, 6.701], [4.147, 1.799, 1.392], [6.578, 1.93, 3.038], [4.643, 5.535, 8.898], [3.188, 4.595, 1.141], [8.725, 6.59, 5.031], [10.681, 2.16, 2.763], [9.339, 0.53, 7.247], [8.975, 10.561, 3.59], [0.692, 2.247, 11.516], [7.9, 8.672, 6.904], [3.227, 9.962, 3.425], [3.251, 7.546, 7.338], [4.483, 9.429, 1.1], [5.571, 8.466, 7.894], [6.937, 11.407, 5.758], [2.002, 5.502, 10.147], [9.613, 3.048, 0.205], [3.889, 9.559, 9.721], [2.538, 0.565, 10.222], [4.337, 3.635, 3.726], [6.325, 4.619, 1.67], [1.845, 6.343, 3.029], [8.993, 4.426, 2.174], [2.004, 2.994, 5.017], [10.589, 4.094, 4.593], [0.243, 10.001, 10.626], [4.47, 7.326, 2.888], [7.808, 0.237, 0.993], [4.035, 3.168, 10.373], [0.237, 5.025, 1.092], [7.37, 4.273, 4.523], [2.022, 7.364, 0.778], [9.203, 9.069, 9.683], [0.372, 0.927, 8.907], [11.342, 1.775, 5.951], [6.083, 10.944, 2.861], [6.251, 6.185, 6.416], [7.972, 6.326, 0.332], [4.766, 3.928, 6.384], [2.018, 10.395, 7.771], [6.872, 10.64, 8.25], [10.447, 6.526, 3.083], [1.47, 2.91, 2.537], [10.059, 3.115, 8.371], [6.912, 2.327, 6.893], [10.237, 0.471, 11.29], [4.493, 1.15, 4.952], [9.01, 9.17, 0.881], [11.12, 7.428, 0.276], [9.802, 6.346, 7.703], [8.05, 4.736, 7.271], [10.636, 5.34, 9.976], [1.4, 11.344, 1.166], [5.33, 0.321, 11.237], [0.558, 8.989, 2.715], [6.875, 8.61, 2.215], [6.602, 8.991, 10.765], [4.485, 6.406, 0.03]]}}, "structure_relaxed_by_dft": {"cubic_cell_side_angstrom": 11.461, "positions_angstrom": {"Ga": [[4.882, 6.605, 7.421], [1.536, 10.494, 2.815], [4.943, 9.922, 10.968], [7.408, 7.923, 0.624], [3.23, 3.133, 2.333], [6.585, 4.168, 6.264], [6.095, 3.749, 3.252], [6.05, 0.681, 4.287], [0.574, 5.992, 10.92], [10.291, 8.95, 11.065], [5.994, 1.181, 1.381], [10.702, 1.59, 7.638], [2.097, 0.602, 8.271], [3.894, 1.486, 11.03]], "Nb": [[7.829, 4.43, 0.582], [4.751, 9.113, 2.903], [3.321, 6.391, 1.577], [11.293, 3.198, 1.317], [7.546, 0.821, 7.594], [3.634, 2.624, 5.74], [7.932, 10.187, 2.262], [0.4, 2.093, 4.236], [3.836, 4.965, 10.333], [0.707, 0.247, 10.975], [7.463, 8.756, 8.968], [8.586, 1.454, 11.152], [8.25, 6.685, 6.763], [0.374, 7.177, 2.138], [6.167, 9.612, 6.308], [3.432, 9.196, 7.859], [9.317, 4.712, 8.849], [9.289, 5.065, 3.891]], "O": [[7.027, 2.509, 0.412], [7.906, 4.357, 10.078], [1.028, 0.397, 3.924], [3.039, 1.802, 7.327], [7.585, 6.958, 8.825], [5.757, 8.927, 4.683], [7.882, 1.317, 9.438], [4.437, 10.311, 6.668], [4.117, 1.763, 1.42], [6.575, 1.938, 3.054], [4.727, 5.476, 8.824], [3.218, 4.556, 1.128], [8.738, 6.571, 4.994], [10.572, 2.128, 2.735], [9.266, 0.494, 7.218], [8.867, 10.489, 3.663], [0.633, 2.259, 11.444], [7.866, 8.65, 6.875], [3.173, 9.88, 3.453], [3.22, 7.451, 7.218], [4.361, 9.317, 1.106], [5.529, 8.385, 7.859], [6.894, 11.329, 5.734], [2.074, 5.368, 10.024], [9.528, 3.044, 0.149], [3.813, 9.467, 9.647], [2.553, 0.574, 10.148], [4.313, 3.644, 3.722], [6.299, 4.641, 1.66], [1.845, 6.354, 2.956], [8.999, 4.349, 2.154], [1.984, 3.013, 4.976], [10.567, 4.051, 4.567], [0.266, 9.955, 10.594], [4.426, 7.239, 2.884], [7.788, 0.239, 1.036], [4.157, 3.121, 10.315], [0.233, 5.026, 1.081], [7.372, 4.263, 4.494], [1.916, 7.184, 0.619], [9.121, 9.111, 9.645], [0.383, 0.906, 8.873], [11.27, 1.782, 5.943], [5.991, 10.91, 2.827], [6.29, 6.17, 6.347], [8.004, 6.292, 0.366], [4.728, 3.993, 6.353], [1.976, 10.321, 7.685], [6.787, 10.581, 8.215], [10.371, 6.472, 3.052], [1.416, 2.927, 2.522], [9.985, 3.075, 8.401], [6.843, 2.321, 6.807], [10.166, 0.465, 11.208], [4.433, 1.164, 4.931], [8.943, 9.128, 0.923], [10.976, 7.387, 0.262], [9.826, 6.299, 7.638], [8.067, 4.714, 7.237], [10.649, 5.33, 9.936], [1.439, 11.351, 1.165], [5.322, 0.261, 11.198], [0.519, 8.959, 2.608], [6.787, 8.552, 2.23], [6.525, 8.898, 10.719], [4.476, 6.412, 11.459]]}}, "run_times": ["melt and quench on the learned potential PET-MAD-S 1.6 (with VASP's single points, to correct its pressure), 4 runs (98 atoms): 3,573 to 4,198 s each on 4 vCPUs (Intel Xeon).", "r²SCAN+rVV10 relaxation in VASP, 6 runs (97 to 98 atoms): 1,068 to 2,608 s each on 16 vCPUs (AMD EPYC, Intel Xeon).", "r²SCAN response to a field in VASP, 4 runs (97 to 98 atoms): 3,193 to 6,743 s each on 16 vCPUs (AMD EPYC).", "r²SCAN response to a field in VASP (again, by damped steps, as the Born charges had missed their sum rule), 3 runs (97 to 98 atoms): 7,053 to 7,201 s each on 16 vCPUs (AMD EPYC, Intel Xeon).", "r²SCAN+rVV10 force constants in VASP, 4 runs (97 to 98 atoms): 1,333 to 1,748 s each on 16 vCPUs (AMD EPYC).", "r²SCAN+rVV10 elastic constants in VASP, 6 runs (97 to 98 atoms): 2,208 to 4,363 s each on 16 vCPUs (AMD EPYC, Intel Xeon).", "HSE06 levels in VASP, 4 runs (97 to 98 atoms): 290 to 619 s each on 16 vCPUs (AMD EPYC, Intel Xeon).", "r²SCAN optical spectrum in VASP, 4 runs (97 to 98 atoms): 877 to 2,735 s each on 16 vCPUs (AMD EPYC, Intel Xeon).", "melt and quench on the learned potential PET-MAD-S 1.6 (with VASP's single points, to correct its pressure), 2 runs (97 atoms): 2,340 to 2,925 s each on 16 vCPUs (Intel Xeon)."]}